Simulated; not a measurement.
{"formula": "Sb3AsS6", "space_group": "Pmc2_1", "property": "effective masses", "method": {"name": "r²SCAN+rVV10 without spin–orbit coupling or phonons, as the bare bands' conductivity masses, averaged over each edge's carriers at 300 K", "program": "The DFT code and BoltzTraP2 26.3.1", "known_error": "In our tests against HSE06 with spin–orbit coupling, r²SCAN's mean masses were 8% off for the electrons of 12 semiconductors and 13% off for the holes of nine, which were mostly too light."}, "notes": ["A carrier's mass is the harmonic mean over directions.", "The distance to the next band is the least at one k-point, among the states within 0.1 eV of the edge.", "Spin–orbit coupling on its heavy atoms can change the masses markedly.", "Coordinates of k are in the reciprocal axes of the conventional cell.", "The remaining notes are on the crystal's structure and ground state.", "Without spin–orbit coupling, a narrow gap in r²SCAN+rVV10 of a compound of Sb, Te, Hg or Tl can be too wide as well as too narrow."], "caution": "Some of these results are doubtful; see the notes after them.", "structure": {"cell": {"a": 3.765, "b": 11.055, "c": 11.539}, "sites": [["Sb", "2a", 0, 0.083, 0], ["Sb", "2a", 0, 0.2863, 0.32], ["Sb", "2b", 0.5, 0.2232, 0.6127], ["As", "2b", 0.5, 0.4294, 0.9163], ["S", "2a", 0, 0.0628, 0.6704], ["S", "2a", 0, 0.3145, 0.8452], ["S", "2a", 0, 0.3838, 0.5119], ["S", "2b", 0.5, 0.1324, 0.4167], ["S", "2b", 0.5, 0.1967, 0.0948], ["S", "2b", 0.5, 0.4496, 0.2571]], "relaxed_in": "r²SCAN+rVV10", "starting_structure": "a calculated one from the Materials Project"}, "values": {"electron_mass_mₑ": 0.46, "electron_masses_by_direction_mₑ": {"along a": 0.2, "along b": 0.94, "along c": 2.0}, "electron_density_of_states_mass_mₑ": 0.68, "effective_density_of_conduction_states_at_300_K_per_cm3": 1.4e+19, "conduction_bottom_at": "zone-boundary point k = (0, 0.5, 0)", "distance_to_the_next_conduction_band_eV": 0.12, "hole_mass_mₑ": 1.7, "hole_masses_by_direction_mₑ": {"along a": 1.3, "along c": 1.8, "along b": 2.0}, "hole_density_of_states_mass_mₑ": 3.4, "effective_density_of_valence_states_at_300_K_per_cm3": 1.5e+20, "valence_top_at": "near k = (0, 0, 0.44)", "distance_to_the_next_valence_band_eV": 0.0}, "ground_state": {"method": "r²SCAN+rVV10", "program": "dft", "energy_above_hull_meV_per_atom": 20, "magnetic_order": "none"}, "notes_on_the_results": {"notes": ["HSE06 puts the valence top at Γ, so the holes' masses may differ from these."]}, "run_times": {"this_property": ["r²SCAN+rVV10 single point with band energies, 6 runs (20 atoms, 20 k-points): from 15 s (bands at 28 k-points) to 95 s (bands at 320 k-points) on 16 vCPUs (AMD EPYC), summing to 6.0 min.", "r²SCAN+rVV10 single point with band energies (20 atoms, 20 k-points, bands at 1 k-point): 58 s on 4 vCPUs (AMD EPYC).", "BoltzTraP2, band interpolation and Boltzmann transport (20 atoms, 7 bands, 515 irreducible k-points): 9 s on 4 vCPUs (AMD EPYC).", "Together these used 1.7 vCPU-hours."]}}